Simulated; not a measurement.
{"formula": "WC", "space_group": "P-6m2", "property": "sound speeds, the Debye temperature, and rough estimates of the thermal conductivity", "method": {"name": "Christoffel's equation for sound, starting from the crystal as relaxed in MS2", "program": "VASP 6.6.1", "run_in": "MS2", "by_quantity": ["Debye temperature, longitudinal speed of sound, transverse speed of sound: MS2, from the elastic constants"], "in_general": "The elastic constants, from strained cells in the ground state's own method, give the speeds and the Debye temperature. Cahill's model gives the conductivity of a glass, and Slack's formula a rough one for the crystal, with no scattering calculated and the anharmonicity guessed from Poisson's ratio. In our test on 51 measured crystals, with r²SCAN's elastic constants, Slack's was typically off by a factor of 2.6, either way. The ground state's own program gives the stresses. Our own scripts fit the elastic constants to them, and apply the published formulas."}, "values": {"longitudinal_sound_speed_of_a_polycrystal_in_km/s": 7.17, "shear_sound_speed_of_a_polycrystal_in_km/s": 4.36, "Debye_mean_of_the_sound_speeds_in_km/s": 4.8, "highest_sound_speed_in_any_direction_in_km/s": 7.97, "lowest_sound_speed_in_any_direction_in_km/s": 3.95, "acoustic_impedance_of_a_polycrystal_in_MRayl": 113.2, "Debye_temperature_from_the_elastic_constants_in_K": 656, "least_lattice_thermal_conductivity_at_300_K_by_Cahill's_model_in_W/(m_K)": 1.44, "lattice_thermal_conductivity_at_300_K_by_Slack's_formula_in_W/(m_K)": null}, "structure": {"cell": {"a": 2.9, "c": 2.83}, "sites": [["W", "1a", 0, 0, 0], ["C", "1d", "1/3", "2/3", 0.5]], "relaxed_in": "MS2", "starting_structure": "a measured one from the Crystallography Open Database"}, "notes_on_the_results": {"notes": ["Sound, from the elastic constants by VASP's MS2: in a polycrystal 7.17 km/s lengthwise and 4.36 in shear, from a bulk modulus of 413 GPa, a shear modulus of 300 GPa and a density of 15.78 g/cm³. Its acoustic impedance is 113.2 MRayl.", "The three waves' speeds in km/s are 6.86, 4.55 and 3.95 along a; 7.97, 4.55 and 4.55 along c. Over all directions they range from 3.95 to 7.97.", "Debye temperature: 656 K, from a mean speed of 4.80 km/s, which is over the single crystal's directions and weights the slowest waves most.", "Cahill's model gives 1.44 W/(m K) at 300 K for the conductivity that its lattice would have as a glass, which is roughly the least that it could have.", "In MS2 it is a metal, whose electrons carry and scatter heat, so Slack's estimate is left out."]}, "run_times": {"this_calculation": ["The learned potential PET-OMat, finite-difference Hessian to precondition DFT's relaxation, 4 runs (2 atoms): 1 to 9 s each on 4 vCPUs (AMD EPYC), summing to 19 s.", "VASP, MS2 relaxation in a fixed cell for the elastic constants, 2 runs (2 atoms, 22,736 k-points, 1 step): 50 to 52 s each on 16 vCPUs (Intel Xeon).", "VASP, MS2 relaxation in a fixed cell for the elastic constants, 2 runs (2 atoms, 22,736 k-points): 6.8 min (3 steps) and 8.8 min (2 steps) on 32 vCPUs (AMD EPYC).", "Together these used 8.8 vCPU-hours."]}}